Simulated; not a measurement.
{"formula": "S4I2O15", "space_group": "P1", "property": "infrared spectrum", "method": {"name": "r²SCAN+rVV10, from the harmonic vibrations at Γ and the Born charges, with the response to a field in r²SCAN", "program": "dft", "known_error": "In our tests of r²SCAN on 200 measured infrared and Raman lines of 41 crystals, half of the frequencies were within 1.6% and nine in ten within 7%, soft ones worst, but no intensity was compared with a measurement."}, "notes": ["By symmetry, the optical modes are 60A, seen in both Raman and infrared spectra.", "Only a few kinds of bond are examined in naming a mode's motion, so it may also stretch others.", "The lines are at their harmonic, transverse frequencies. Stability away from Γ wasn't calculated. Intensities are areas, averaged over directions and for a mole of the formula as it's written. A relative one has the largest as 100. Only the main shares of the kinetic energy are given.", "The values leave out spin–orbit coupling.", "The remaining notes are on the crystal's structure and ground state.", "The gap in r²SCAN+rVV10 is typically 20 to 30% too narrow, by our tests."], "structure": {"cell": {"a": 5.309, "b": 6.693, "c": 8.983, "alpha": 96.04, "beta": 94.38, "gamma": 109.51}, "sites": [["S", "1a", 0, 0, 0], ["S", "1a", 0.162, 0.5359, 0.6264], ["S", "1a", 0.5729, 0.0429, 0.402], ["S", "1a", 0.815, 0.558, 0.046], ["I", "1a", 0.2999, 0.0287, 0.7165], ["I", "1a", 0.4944, 0.5532, 0.3293], ["O", "1a", 0.0551, 0.0684, 0.1579], ["O", "1a", 0.0734, 0.5507, 0.0235], ["O", "1a", 0.1487, 0.5391, 0.4578], ["O", "1a", 0.2467, 0.9646, 0.9402], ["O", "1a", 0.2985, 0.3954, 0.6731], ["O", "1a", 0.3236, 0.0275, 0.4791], ["O", "1a", 0.3864, 0.7648, 0.696], ["O", "1a", 0.4686, 0.8293, 0.2814], ["O", "1a", 0.5711, 0.3879, -0.0082], ["O", "1a", 0.6168, 0.2099, 0.3071], ["O", "1a", 0.7731, 0.7573, 0.9732], ["O", "1a", 0.7922, 0.0402, 0.5029], ["O", "1a", 0.8282, 0.6293, 0.2189], ["O", "1a", 0.8826, 0.1057, 0.9005], ["O", "1a", 0.9072, 0.5212, 0.674]], "relaxed_in": "r²SCAN+rVV10", "starting_structure": "a calculated one from the Materials Project"}, "values": {"infrared_active_lines": 60, "strongest_line_cm-1": 754, "its_intensity_km_per_mol": 1891, "total_intensity_km_per_mol": 16051, "highest_polar_longitudinal_frequency_cm-1": 1448, "lines": [{"frequency_cm-1": 50, "symmetry": "A", "relative_intensity": 0, "raman_active": true, "kinetic_energy": "I 52%, O 39%"}, {"frequency_cm-1": 60, "symmetry": "A", "relative_intensity": 0, "raman_active": true, "kinetic_energy": "O 56%, I 26%, S 18%"}, {"frequency_cm-1": 67, "symmetry": "A", "relative_intensity": 0, "raman_active": true, "kinetic_energy": "O 51%, I 32%, S 17%"}, {"frequency_cm-1": 82, "symmetry": "A", "relative_intensity": 0, "raman_active": true, "kinetic_energy": "O 61%, S 26%"}, {"frequency_cm-1": 86, "symmetry": "A", "relative_intensity": 0, "raman_active": true, "kinetic_energy": "O 64%, S 22%"}, {"frequency_cm-1": 90, "symmetry": "A", "relative_intensity": 0, "raman_active": true, "kinetic_energy": "O 66%, I 25%"}, {"frequency_cm-1": 100, "symmetry": "A", "relative_intensity": 0, "raman_active": true, "kinetic_energy": "O 51%, I 33%, S 16%"}, {"frequency_cm-1": 105, "symmetry": "A", "relative_intensity": 0, "raman_active": true, "kinetic_energy": "O 71%, S 25%"}, {"frequency_cm-1": 119, "symmetry": "A", "relative_intensity": 0, "raman_active": true, "kinetic_energy": "O 70%, S 18%"}, {"frequency_cm-1": 127, "symmetry": "A", "relative_intensity": 4, "raman_active": true, "kinetic_energy": "O 76%"}, {"frequency_cm-1": 138, "symmetry": "A", "relative_intensity": 3, "raman_active": true, "kinetic_energy": "O 66%, I 21%"}, {"frequency_cm-1": 146, "symmetry": "A", "relative_intensity": 12, "raman_active": true, "kinetic_energy": "O 53%, I 40%"}, {"frequency_cm-1": 154, "symmetry": "A", "relative_intensity": 0, "raman_active": true, "kinetic_energy": "O 65%, I 18%, S 16%"}, {"frequency_cm-1": 157, "symmetry": "A", "relative_intensity": 5, "raman_active": true, "kinetic_energy": "O 60%, I 26%"}, {"frequency_cm-1": 164, "symmetry": "A", "relative_intensity": 2, "raman_active": true, "kinetic_energy": "O 75%, I 16%"}, {"frequency_cm-1": 181, "symmetry": "A", "relative_intensity": 6, "raman_active": true, "kinetic_energy": "O 81%"}, {"frequency_cm-1": 184, "symmetry": "A", "relative_intensity": 2, "raman_active": true, "kinetic_energy": "O 85%"}, {"frequency_cm-1": 196, "symmetry": "A", "relative_intensity": 34, "raman_active": true, "kinetic_energy": "O 66%, I 23%"}, {"frequency_cm-1": 216, "symmetry": "A", "relative_intensity": 10, "raman_active": true, "kinetic_energy": "O 84%", "motion": "turns SO₄ groups"}, {"frequency_cm-1": 236, "symmetry": "A", "relative_intensity": 22, "raman_active": true, "kinetic_energy": "O 74%, I 19%"}, {"frequency_cm-1": 252, "symmetry": "A", "relative_intensity": 2, "raman_active": true, "kinetic_energy": "O 90%", "motion": "bends S₂O₇ groups"}, {"frequency_cm-1": 270, "symmetry": "A", "relative_intensity": 1, "raman_active": true, "kinetic_energy": "O 87%"}, {"frequency_cm-1": 282, "symmetry": "A", "relative_intensity": 22, "raman_active": true, "kinetic_energy": "O 76%, I 17%"}, {"frequency_cm-1": 311, "symmetry": "A", "relative_intensity": 10, "raman_active": true, "kinetic_energy": "O 78%"}, {"frequency_cm-1": 324, "symmetry": "A", "relative_intensity": 1, "raman_active": true, "kinetic_energy": "O 86%", "motion": "bends S₂O₇ groups"}, {"frequency_cm-1": 326, "symmetry": "A", "relative_intensity": 1, "raman_active": true, "kinetic_energy": "O 86%", "motion": "bends S₂O₇ groups"}, {"frequency_cm-1": 362, "symmetry": "A", "relative_intensity": 0, "raman_active": true, "kinetic_energy": "O 80%, S 18%", "motion": "bends S₂O₇ groups"}, {"frequency_cm-1": 389, "symmetry": "A", "relative_intensity": 0, "raman_active": true, "kinetic_energy": "O 98%", "motion": "bends SO₄ groups"}, {"frequency_cm-1": 406, "symmetry": "A", "relative_intensity": 2, "raman_active": true, "kinetic_energy": "O 99%", "motion": "bends SO₄ groups"}, {"frequency_cm-1": 440, "symmetry": "A", "relative_intensity": 6, "raman_active": true, "kinetic_energy": "O 96%", "motion": "bends S₂O₇ groups"}, {"frequency_cm-1": 495, "symmetry": "A", "relative_intensity": 38, "raman_active": true, "kinetic_energy": "O 68%, S 31%"}, {"frequency_cm-1": 507, "symmetry": "A", "relative_intensity": 15, "raman_active": true, "kinetic_energy": "O 76%, S 23%"}, {"frequency_cm-1": 511, "symmetry": "A", "relative_intensity": 4, "raman_active": true, "kinetic_energy": "O 95%", "motion": "bends SO₄ groups"}, {"frequency_cm-1": 532, "symmetry": "A", "relative_intensity": 1, "raman_active": true, "kinetic_energy": "O 93%", "motion": "bends S₂O₇ groups"}, {"frequency_cm-1": 540, "symmetry": "A", "relative_intensity": 0, "raman_active": true, "kinetic_energy": "O 75%, S 25%", "motion": "bends S₂O₇ groups"}, {"frequency_cm-1": 552, "symmetry": "A", "relative_intensity": 5, "raman_active": true, "kinetic_energy": "O 76%, S 23%", "motion": "bends SO₄ groups"}, {"frequency_cm-1": 556, "symmetry": "A", "relative_intensity": 6, "raman_active": true, "kinetic_energy": "O 69%, S 30%", "motion": "bends SO₄ groups"}, {"frequency_cm-1": 568, "symmetry": "A", "relative_intensity": 4, "raman_active": true, "kinetic_energy": "O 73%, S 26%", "motion": "bends SO₄ groups"}, {"frequency_cm-1": 572, "symmetry": "A", "relative_intensity": 17, "raman_active": true, "kinetic_energy": "O 78%, S 21%", "motion": "bends S₂O₇ groups"}, {"frequency_cm-1": 583, "symmetry": "A", "relative_intensity": 1, "raman_active": true, "kinetic_energy": "O 78%, S 21%", "motion": "bends SO₄ groups"}, {"frequency_cm-1": 603, "symmetry": "A", "relative_intensity": 3, "raman_active": true, "kinetic_energy": "O 82%, S 16%", "motion": "bends S₂O₇ groups"}, {"frequency_cm-1": 631, "symmetry": "A", "relative_intensity": 6, "raman_active": true, "kinetic_energy": "O 80%, S 18%", "motion": "bends SO₄ groups"}, {"frequency_cm-1": 639, "symmetry": "A", "relative_intensity": 4, "raman_active": true, "kinetic_energy": "O 71%, S 28%", "motion": "bends S₂O₇ groups"}, {"frequency_cm-1": 649, "symmetry": "A", "relative_intensity": 5, "raman_active": true, "kinetic_energy": "O 76%, S 21%", "motion": "bends SO₄ groups"}, {"frequency_cm-1": 692, "symmetry": "A", "relative_intensity": 53, "raman_active": true, "kinetic_energy": "O 81%, S 19%", "motion": "stretches S–O antisymmetrically"}, {"frequency_cm-1": 713, "symmetry": "A", "relative_intensity": 10, "raman_active": true, "kinetic_energy": "O 69%, S 30%", "motion": "stretches S–O antisymmetrically"}, {"frequency_cm-1": 727, "symmetry": "A", "relative_intensity": 52, "raman_active": true, "kinetic_energy": "O 64%, S 36%", "motion": "stretches S–O"}, {"frequency_cm-1": 754, "symmetry": "A", "relative_intensity": 100, "raman_active": true, "kinetic_energy": "O 77%, S 23%", "motion": "stretches S–O"}, {"frequency_cm-1": 820, "symmetry": "A", "relative_intensity": 58, "raman_active": true, "kinetic_energy": "O 77%, S 23%", "motion": "stretches S–O"}, {"frequency_cm-1": 877, "symmetry": "A", "relative_intensity": 41, "raman_active": true, "kinetic_energy": "O 72%, S 28%", "motion": "stretches S–O"}, {"frequency_cm-1": 933, "symmetry": "A", "relative_intensity": 0, "raman_active": true, "kinetic_energy": "O 76%, S 24%", "motion": "stretches S–O"}, {"frequency_cm-1": 965, "symmetry": "A", "relative_intensity": 42, "raman_active": true, "kinetic_energy": "O 78%, S 22%", "motion": "stretches S–O"}, {"frequency_cm-1": 1129, "symmetry": "A", "relative_intensity": 27, "raman_active": true, "kinetic_energy": "O 72%, S 28%", "motion": "stretches S–O"}, {"frequency_cm-1": 1154, "symmetry": "A", "relative_intensity": 55, "raman_active": true, "kinetic_energy": "O 71%, S 29%", "motion": "stretches S–O"}, {"frequency_cm-1": 1192, "symmetry": "A", "relative_intensity": 38, "raman_active": true, "kinetic_energy": "O 74%, S 26%", "motion": "stretches S–O"}, {"frequency_cm-1": 1215, "symmetry": "A", "relative_intensity": 2, "raman_active": true, "kinetic_energy": "O 74%, S 26%", "motion": "stretches S–O"}, {"frequency_cm-1": 1344, "symmetry": "A", "relative_intensity": 64, "raman_active": true, "kinetic_energy": "O 55%, S 45%", "motion": "stretches S–O antisymmetrically"}, {"frequency_cm-1": 1347, "symmetry": "A", "relative_intensity": 7, "raman_active": true, "kinetic_energy": "O 55%, S 45%", "motion": "stretches S–O antisymmetrically"}, {"frequency_cm-1": 1414, "symmetry": "A", "relative_intensity": 16, "raman_active": true, "kinetic_energy": "O 54%, S 46%", "motion": "stretches S–O antisymmetrically"}, {"frequency_cm-1": 1433, "symmetry": "A", "relative_intensity": 26, "raman_active": true, "kinetic_energy": "O 53%, S 47%", "motion": "stretches S–O antisymmetrically"}]}, "ground_state": {"method": "r²SCAN+rVV10", "program": "dft", "energy_above_hull_meV_per_atom": 0, "magnetic_order": "none"}, "notes_on_the_results": {"notes": ["The Born charges, as means over directions and each element's atoms, are 3.78 for S, 3.60 for I and −1.49 for O. A line's dipole needn't follow from the mean Born charges, since their principal values run from 2.33 to 5.12 for S, from 1.33 to 5.49 for I and from −3.86 to −0.58 for O."]}, "run_times": {"this_property": ["r²SCAN+rVV10 finite-difference Γ-point phonons with their ground state (21 atoms, 60 k-points): 15 min on 16 vCPUs (Intel Xeon).", "r²SCAN DFPT permittivity and Born charges with their ground state (21 atoms, 60 k-points, further k-points of its own for the field's response): 47 s on 16 vCPUs (Intel Xeon).", "Together these used 4.3 vCPU-hours."]}}